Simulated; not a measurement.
{"formula": "Cs3Sr2Br5Cl2", "space_group": "I4/mmm", "property": "refractive index and optical absorption", "method": {"name": "r²SCAN+rVV10 by independent particles, moved to HSE06's gap, without excitons, local fields, phonons or spin–orbit coupling", "program": "dft", "known_error": "In our tests on 54 crystals with direct gaps over 1.2 eV, it missed the refractive index measured below the gap by 3% on average, while Abbe numbers were about a quarter too high, and absorption near the edge was often only half the measured."}, "notes": ["The onsets rest on HSE06's gap, which is too narrow in such halides, and leave out excitons, which lower a real edge and so take back part of that error. In our tests on five, that gap lay from 1.5 eV under the measured edge of absorption to 0.3 above it.", "The remaining notes are on the crystal's structure and ground state.", "The gap of a halide in r²SCAN+rVV10 is typically 25 to 35% too narrow, by our tests."], "caution": "Some of these results are doubtful; see the notes after them.", "structure": {"cell": {"a": 5.896, "c": 28.762}, "sites": [["Cs", "2a", 0, 0, 0], ["Cs", "4e", 0, 0, 0.1827], ["Sr", "4e", 0, 0, 0.3958], ["Br", "2b", 0, 0, 0.5], ["Br", "8g", 0, 0.5, 0.0978], ["Cl", "4e", 0, 0, 0.2987]], "relaxed_in": "r²SCAN+rVV10", "starting_structure": "a calculated one from the Alexandria database"}, "values": {"refractive_index_at_long_wavelengths": 1.64, "electronic_permittivity": 2.67, "refractive_index_at_589_nm": 1.66, "birefringence_at_long_wavelengths": 0.001, "birefringence_at_589_nm": 0.001, "abbe_number": 38, "onset_of_direct_absorption_at_1_per_μm_eV": 5.78, "onset_above_band_gap_eV": 0.24, "onset_of_direct_absorption_at_10_per_μm_eV": 6.73, "direct_absorption_at_589_nm_per_μm": 0, "efficiency_of_an_ideal_solar_cell_0.5_μm_thick_by_direct_absorption_percent": 0.0}, "ground_state": {"method": "r²SCAN+rVV10", "program": "dft", "energy_above_hull_meV_per_atom": 73, "magnetic_order": "none"}, "notes_on_the_results": {"notes": ["Every transition is moved up by 0.62 eV, which makes the least direct gap 5.73 eV, as in HSE06. The band gap in HSE06 is 5.54 eV, and without phonons nothing is absorbed between the two.", "The transition across r²SCAN+rVV10's least direct gap, at Γ, is allowed: its Kane energy 2|p|²/m is 2.53 eV, as a mean over polarisations (3.8 across c and 0.00 along c). That is summed over the 2 transitions within about 0.03 eV of the lowest. Another strong transition lies only 0.07 eV higher, and isn't counted.", "The polarisations' onsets lie close together: their spread, from where one reaches 1 per μm to where all do, is 0.05 eV.", "Up to 13 eV, the mean ε₂, smoothed by 0.1 eV, has peaks of 4.1 at 7.6 eV and 3.7 at 9.8 eV.", "Spin–orbit coupling, which is left out, narrows the band gap by 0.09 eV, and may move the onsets by as much."]}, "run_times": {"this_property": ["HSE06 single point with band energies (12 atoms, 25 k-points, bands at 4 k-points): 10 s on 16 vCPUs (AMD EPYC).", "r²SCAN+rVV10 single point with independent-particle optics (12 atoms, 49 k-points, 141 bands, k·p interpolation between the k-points): 1.7 min on 4 vCPUs (Intel Xeon).", "r²SCAN+rVV10 single point with independent-particle optics (12 atoms, 49 k-points, 1 k-point for the optics, 54 empty bands): 50 s on 4 vCPUs (Intel Xeon).", "Together these used 13 vCPU-minutes."]}}